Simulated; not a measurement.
{"formula": "LaZrIr2Zn", "space_group": "I-4m2", "property": "plasma frequency and Fermi velocity", "method": {"name": "r²SCAN", "program": "Our DFT code and BoltzTraP2 26.3.1", "known_error": "In our tests on 28 metals, its plasma frequencies missed the measured ones by 13% in the median and were mostly too high, most of all in the magnets Fe and FeSn, at 1.7 and 2.6 times the measured."}, "notes": ["BoltzTraP2 interpolated the bands from 187 irreducible k-points. The sums over the Fermi surface are at 300 K, without spin–orbit coupling. The plasma frequency is Drude's, unscreened. All electrons are taken to have one mean free path λ, which isn't calculated. Correlations that make electrons heavier are left out."], "values": {"plasma_frequency_eV": 3.48, "rms_fermi_velocity_1e5_m_per_s": 4.41, "resistivity_times_mean_free_path_1e-16_ohm_m2": 19.1, "lowest_plasma_frequency_eV": 3.41, "highest_plasma_frequency_eV": 3.62, "resistivity_times_mean_free_path_along_best_axis_1e-16_ohm_m2": 17.7, "resistivity_times_mean_free_path_along_worst_axis_1e-16_ohm_m2": 19.9}, "structure": {"cell": {"a": 4.141, "c": 11.967}, "sites": [["La", "2a", 0, 0, 0], ["Zr", "2c", 0, 0.5, 0.25], ["Ir", "4e", 0, 0, 0.3906], ["Zn", "2d", 0, 0.5, 0.75]], "relaxed_in": "r²SCAN", "starting_structure": "a calculated one from the Alexandria database"}, "ground_state": {"method": "r²SCAN", "program": "our DFT code", "energy_above_hull_meV_per_atom": 56, "magnetic_order": "none"}, "repeats": [{"of": "a sum over the Fermi surface", "report": ["Fermi surface at 300 K, on the structure that our DFT code relaxed, by BoltzTraP2 on VASP's bands in r²SCAN without spin–orbit coupling.", "The plasma frequency is 3.41 eV in the ab plane and 3.62 along c, with a root mean square of 3.48. The root-mean-square velocity is 4.41 × 10⁵ m/s. On its own k-mesh and at 300 K, this sum has 0.49 states per eV and atom at the Fermi level.", "With one mean free path for all electrons, the resistivity times that path is 19.9 × 10⁻¹⁶ Ω m² in the ab plane and 17.7 along c, with a harmonic mean of 19.1.", "Each run chooses its own uniform k-mesh, which here has 2,048 points, so part of any difference from another run may be the mesh's."], "run_times": {"this_calculation": ["BoltzTraP2, band interpolation and Boltzmann transport, 2 runs (5 atoms, 4 bands): 4 s (87 irreducible k-points) and 5 s (187 irreducible k-points) on 4 vCPUs (Intel Xeon)."]}}], "notes_on_the_results": {"notes": ["The plasma frequency is 3.41 eV in the ab plane and 3.62 along c, with a root mean square of 3.48. On their own k-mesh, these sums have 0.49 states per eV and atom at the Fermi level.", "The resistivity times λ is 19.9 × 10⁻¹⁶ Ω m² in the ab plane and 17.7 along c, with a harmonic mean of 19.1."]}, "run_times": {"this_property": ["Our DFT code, r²SCAN single point with band energies, 3 runs (5 atoms, 512 k-points): from 16 s (bands at 87 k-points) to 32 s (bands at 320 k-points) on 4 vCPUs (AMD EPYC), summing to 66 s.", "BoltzTraP2, band interpolation and Boltzmann transport, 2 runs (5 atoms, 4 bands): 4 s (87 irreducible k-points) and 5 s (187 irreducible k-points) on 4 vCPUs (Intel Xeon).", "Together these used 5.0 vCPU-minutes."]}}